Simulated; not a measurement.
{"formula": "Y2Ti2Ge2N", "space_group": "I4/mmm", "property": "electric field gradients and quadrupole couplings", "method": {"name": "r²SCAN", "program": "dft", "known_error": "In our tests on 74 crystals, none a known magnet or with a U, 83 quadrupole couplings lay typically 10% from the measured ones, but small ones can be far off, and in four salts with nearly degenerate d orbitals Fe's Mössbauer splittings were mostly 1.6 to 3 times too large."}, "notes": ["The gradients are for atoms at rest. Vzz is the tensor's principal value of largest size. A coupling is the size of eQVzz/h, for the isotope's tabulated quadrupole moment Q (Stone, IAEA, INDC(NDS)-0833, 2021).", "The gradients are those of the magnetic state, whose order, uneven filling of the orbitals or slight distortion can give a site a gradient or an asymmetry that the structure's symmetry forbids. Where it makes a site's atoms differ, the largest is given. An NQR line leaves out the hyperfine field of that order, which would split it.", "The remaining notes are on the crystal's structure and ground state.", "r²SCAN can give a metal moments that are too large, or that the real one lacks, and can choose the wrong order."], "caution": "Some of these results are doubtful; see the notes after them.", "values": {"sites": {"Y": {"Vzz_1e21_V_per_m2": -2.66, "asymmetry": 0.0}, "Ti": {"Vzz_1e21_V_per_m2": -8.59, "asymmetry": 0.25, "isotope": "49Ti", "quadrupole_coupling_size_MHz": 51.3, "highest_NQR_line_MHz": 10.9}, "Ge": {"Vzz_1e21_V_per_m2": -0.77, "asymmetry": 0.0, "isotope": "73Ge", "quadrupole_coupling_size_MHz": 3.64, "highest_NQR_line_MHz": 0.606}, "N": {"Vzz_1e21_V_per_m2": 2.74, "asymmetry": 0.0, "Vzz_axis": "along c", "isotope": "14N", "quadrupole_coupling_size_MHz": 1.35, "highest_NQR_line_MHz": 1.02}}}, "structure": {"cell": {"a": 4.123, "c": 15.04}, "sites": [["Y", "4e", 0, 0, 0.1679], ["Ti", "4c", 0, 0.5, 0], ["Ge", "4e", 0, 0, 0.3726], ["N", "2a", 0, 0, 0]], "relaxed_in": "r²SCAN", "starting_structure": "a calculated one from the Alexandria database"}, "ground_state": {"method": "r²SCAN", "program": "dft", "energy_above_hull_meV_per_atom": 4, "magnetic_order": "ferromagnetic", "kind_of_order_is_decided_in_this_method": false}, "notes_on_the_results": {"notes": ["By Löwdin's projections, N's p orbital along the axis of Vzz holds 1.37 electrons, and the two across it 1.45 each on average. These counts move charge from anions to cations, so they compare only between sites with like neighbours, and to about 0.03 electron. In our tests an imbalance of under 0.2 electron followed the gradient poorly.", "At Y, Ti and Ge, a coarser mesh of k-points may change the gradient by up to a quarter, or by 0.04 × 10²¹ V/m² where it is small.", "The remaining notes are on the crystal's structure and ground state.", "The magnetic order is undecided, since the lowest states are too close to rank with confidence."]}, "run_times": {"this_property": ["r²SCAN single point with electric field gradients, 4 runs (7 atoms, spin-polarised): from 60 s (1,728 k-points) to 4.7 min (3,087 k-points) on 16 vCPUs (AMD EPYC), summing to 10 min.", "r²SCAN single point, 2 runs (7 atoms, 800 k-points, spin-polarised): 2.5 to 5.8 min each on 4 vCPUs (AMD EPYC).", "Together these used 3.3 vCPU-hours."]}}